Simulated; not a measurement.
{"formula": "La6SbAs3Se2", "space_group": "C2/m", "property": "relaxed structure and formation energy", "method": {"name": "r²SCAN+rVV10", "program": "dft"}, "notes": ["A learned potential took the relaxation's first steps, and DFT finished it. No distortion of lower symmetry was looked for, except any that an order of spins or orbitals brings, so the crystal may be unstable against one.", "The values with spin–orbit coupling rest on a further run, with no atom moved. All the others leave it out.", "The hull is built from a list of measured and predicted phases of these elements, in the same method. Most of those were relaxed by a learned potential and then loosely by DFT, which in a few left the potential's cell as it was.", "The states at the Fermi level are averaged over about 0.1 eV.", "A label such as La1 counts that element's sites, in the structure's order.", "The formation energy is relative to double hcp La, rhombohedral Sb, grey As and trigonal Se.", "Our list of phases has no other structure of this formula, so none was compared."], "structure": {"cell": {"a": 7.588, "b": 13.148, "c": 7.616, "beta": 109.35}, "sites": [["La", "4i", 0.2512, 0, 0.7391], ["La", "8j", 0.2437, 0.3309, 0.7389], ["Sb", "2a", 0, 0, 0], ["As", "2d", 0, 0.5, 0.5], ["As", "4h", 0, 0.1654, 0.5], ["Se", "4g", 0, 0.3332, 0]], "relaxed_in": "r²SCAN+rVV10", "before_relaxation": {"source": "a calculated one from the Alexandria database", "space_group": "C2/m", "cell": {"a": 7.61, "b": 13.185, "c": 7.636, "beta": 109.4}, "sites": [["La", "4i", 0.2518, 0, 0.7394], ["La", "8j", 0.2436, 0.3307, 0.739], ["Sb", "2a", 0, 0, 0], ["As", "2d", 0, 0.5, 0.5], ["As", "4h", 0, 0.165, 0.5], ["Se", "4g", 0, 0.3333, 0]]}}, "values": {"formation_energy_eV_per_atom": -1.968, "energy_above_hull_meV_per_atom": 8, "cohesive_energy_eV_per_atom": 5.53, "band_gap_eV": 0.0, "states_at_fermi_level_per_eV_per_atom": 0.32, "unenhanced_sommerfeld_coefficient_mJ_per_K2_per_mol_of_atoms": 0.75, "density_g_per_cm3": 6.2, "volume_Å3_per_atom": 29.87, "magnetic_order": "none", "formation_energy_with_spin_orbit_eV_per_atom": -1.97, "band_gap_with_spin_orbit_eV": 0.0, "states_at_fermi_level_with_spin_orbit_per_eV_per_atom": 0.32, "dimensions_of_bonding": 3, "is_polar": false, "nearest_neighbours_Å": {"La–As": 3.03, "La–Se": 3.13, "La–Sb": 3.18}, "neighbours": {"La1": "3 As (1 at 3.03 and 2 at 3.06 Å), 2 Se at 3.14 Å and 1 Sb at 3.18 Å", "La2": "3 As (1 at 3.04 and 2 at 3.07 Å), 2 Se at 3.13 Å and 1 Sb at 3.18 Å", "Sb": "6 La at 3.18 Å [octahedron]", "As1": "6 La (2 at 3.03 and 4 at 3.07 Å)", "As2": "6 La (2 at 3.04, 2 at 3.06 and 2 at 3.07 Å)", "Se": "6 La (4 at 3.13 and 2 at 3.14 Å)"}, "lowest_mixture_of_other_formulas": [{"formula": "La3As2Se", "space_group": "Immm", "share_of_atoms": 0.6, "formation_energy_eV_per_atom": -2.037, "structure_is_from": "Alexandria"}, {"formula": "La2AsSe", "space_group": "R-3m", "share_of_atoms": 0.2, "formation_energy_eV_per_atom": -2.109, "structure_is_by_analogy": true}, {"formula": "La6Sb5Se", "space_group": "C2/m", "share_of_atoms": 0.2, "formation_energy_eV_per_atom": -1.66, "structure_is_from": "Alexandria"}], "energy_above_that_mixture_meV_per_atom": 8}, "notes_on_the_results": {"notes": ["Through its 3 As and 2 Se, each La shares edges with 8 La, and corners with 9 La (La–As/Se–La 93 to 180°). That count leaves out Sb.", "No lower state came from starting with parallel spins."], "on_the_method": {"known_error": "On compounds with a large volume per atom in our tests, it missed measured formation enthalpies by 0.06 eV per atom and volumes by 1.7% on average. Its competing phases and elements may have used any of our builds. Put on one zero, their energies agreed within 0.13 meV per atom in nine of ten, but about one magnetic run in fifty ended in another state."}}, "run_times": {"relaxation_and_ground_state": ["The learned potential PET-MAD, first guess at the structure, which DFT may not use (12 atoms): 15 s on 4 vCPUs (AMD EPYC).", "r²SCAN+rVV10 single point (12 atoms, 3×3×3 k-mesh, spin-polarised): 23 s on 4 vCPUs (AMD EPYC).", "r²SCAN+rVV10 single point, 4 runs (12 atoms): from 13 s (96 k-points, spin-polarised, light settings) to 26 s (96 k-points, light settings) on 16 vCPUs, summing to 75 s.", "r²SCAN+rVV10 relaxation (12 atoms, 96 k-points, 4 steps): 17 s on 16 vCPUs (AMD EPYC).", "r²SCAN+rVV10 single point with band energies (12 atoms, 135 k-points, bands at 189 k-points): 23 s on 16 vCPUs (AMD EPYC).", "r²SCAN+rVV10 single point with density of states (12 atoms, 4×4×4 k-mesh, 8×8×8 k-mesh for the density of states): 15 s on 16 vCPUs (AMD EPYC).", "r²SCAN+rVV10+SOC single point with density of states (12 atoms, 4×4×4 k-mesh, 8×8×8 k-mesh for the density of states): 90 s on 16 vCPUs (AMD EPYC).", "Together these used 61 vCPU-minutes."]}}